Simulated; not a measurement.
{"formula": "MgCu5Al2", "space_group": "I4_1/amd", "property": "Bader charges", "method": {"name": "r²SCAN, with Bader's analysis of the density", "program": "our DFT code", "known_error": "In our tests on over 100 crystals, our DFT code's and VASP's mean charges of an element differed by 0.01 e in the median, and by about 0.3 e at most, in perchlorates, where our DFT code's match a calculation with all the electrons."}, "notes": ["Sites are numbered by element in the order of the structure's list, and are given only where an element's atoms differ by 0.05 e or more.", "A Bader charge is not an oxidation state: in a salt it's usually smaller, and in an alloy it also counts how the atoms share the space.", "Our own script averages the atoms' charges, and gives any maximum of the density on a bond between two like atoms of a non-metal or metalloid to those atoms.", "Electrons between the atoms, as in an electride, count as an atom's unless the density has a maximum there."], "structure": {"origin_choice": 2, "cell": {"a": 5.887, "c": 11.955}, "sites": [["Mg", "4a", 0, 0.75, 0.125], ["Cu", "4b", 0, 0.25, 0.375], ["Cu", "16f", 0.2661, 0, 0], ["Al", "8e", 0, 0.25, 0.1201]], "relaxed_in": "r²SCAN", "starting_structure": "a calculated one from the Open Quantum Materials Database"}, "values": {"mean_charges_e": {"Mg": 1.59, "Cu": -0.81, "Al": 1.24}, "charges_of_unlike_sites_e": {"Cu1": -0.07, "Cu2": -1.0}, "mean_basin_volumes_Å3": {"Mg": 5.1, "Cu": 15.9, "Al": 9.5}}, "ground_state": {"method": "r²SCAN", "program": "our DFT code", "energy_above_hull_meV_per_atom": 59, "magnetic_order": "none"}, "run_times": {"this_property": ["Our DFT code, r²SCAN single point with Bader charges (16 atoms, 432 k-points): 53 s on 4 vCPUs (Intel Xeon)."]}}